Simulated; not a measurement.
{"formula": "Zr4SnN2S", "space_group": "P-6m2", "property": "band gap", "method": {"name": "HSE06, without phonons or spin–orbit coupling", "program": "dft", "known_error": "In our tests HSE06 closed several narrow gaps, of up to 0.3 eV, and an optical one of 0.75 eV. A zero can also be false where the real crystal has a lower symmetry."}, "notes": ["The calculation keeps the crystal's symmetry, so it could miss a gap that needs orbitals or charges to order, or atoms to pair."], "structure": {"cell": {"a": 3.367, "c": 13.187}, "sites": [["Zr", "2g", 0, 0, 0.3619], ["Zr", "2h", "1/3", "2/3", 0.1801], ["Sn", "1a", 0, 0, 0], ["N", "2i", "2/3", "1/3", 0.2702], ["S", "1d", "1/3", "2/3", 0.5]], "relaxed_in": "r²SCAN", "starting_structure": "a calculated one from the Open Quantum Materials Database"}, "values": {"band_gap_eV": 0.0, "band_gap_with_spin_orbit_eV": null}, "ground_state": {"method": "r²SCAN", "program": "dft", "energy_above_hull_meV_per_atom": 85, "band_gap_eV": 0.0, "band_gap_with_spin_orbit_eV": 0.0, "magnetic_order": "none"}, "notes_on_the_results": {"notes": ["HSE06 with spin–orbit coupling wasn't run, since so plain a metal would have no gap with it either."]}, "run_times": {"this_property": ["HSE06 single point with band energies (8 atoms, 128 k-points, bands at 6 k-points): 27 s on 16 vCPUs (AMD EPYC)."]}}